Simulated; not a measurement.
{"material": "amorphous Ta₀.₈Sn₀.₂O₂.₄ on monolayer WSe₂", "family": "amorphous insulators on monolayer channels", "design": {"channel": "WSe2", "host": "Ta", "guest": "Sn", "share": 0.2, "nitrogen": 0}, "what": "one periodic stack of amorphous Ta₀.₈Sn₀.₂O₂.₄ and monolayer WSe₂, with two interfaces", "formula": "Sn7Ta28W12H8O88Se24", "method": "A stack is periodic, with one perfect trigonal prismatic sheet of 12 formula units between the two faces of a film of the insulator. The film was melted and quenched alone by the learned potential PET-MAD, with every mass set to 25 u, and four hydrogens on each face, which extra anions balance (two H₂O in an oxide). Restraints kept it within 21 Å, the anions apart, and each hydrogen on an anion near its face. That potential, with D3's dispersion, laid the sheet on the film and set the stack's height. Then r²SCAN+rVV10 relaxed its atoms for up to about eight steps at Γ, and r²SCAN at one other k-point lined up the sheet and the film's middle by the potentials at their atoms. The insulator's edges are medians over 6 cells of the glass alone, which PET-MAD quenched and r²SCAN relaxed. They are from PBE0 with 1/ε∞ of exact exchange, in one snapshot of PET-MAD's zero-point and 300 K vibrations. The sheet is cut from the 2H crystal, as r²SCAN+rVV10 relaxes that. Its edges are the free sheet's in HSE06, each moved as spin–orbit coupling moves r²SCAN's. The code is our DFT code, but for the crystal, the spin–orbit shifts and the glass's ε∞, which are VASP's.", "check_against_measurements": {"summary": "This method failed its check, against 20 barriers for holes by photoemission on MoS₂ and WS₂ of one or more layers. A change of insulator was 1.31 eV off (root mean square), where 0.5 was allowed and predicting no change gives 1.28. The values were 1.0 eV off, and the worst, one each of TiO₂ and ZnO, 2.5 eV. Three changes of channel on silica were 0.95 eV off, against 0.57. Six conduction edges by internal photoemission were from 0.4 eV too low to 1.4 eV too high. These figures are from before hydrogen was tethered to the anions in the melt. The channel's gap, which the barrier for electrons subtracts, is unchecked, as are the density, the permittivity and the bonds.", "properties": {}}, "caveats": ["The barriers rest on the dipoles of the film's faces, which the potential and the assumed amount of hydrogen set, and the standard errors leave that out. The potential feels no long-range field, and nothing keeps a film unpolarised. So a stack's barriers are for the film's middle, between faces whose own can differ by 2 eV. An insulator that is grown on a sheet may meet it quite differently, and its screening of the sheet's gap isn't included.", "A stack has a gap if r²SCAN gives it over 0.3 eV at its one k-point. The others are averaged in, and the mean is unsound if they are the majority.", "By our own rule, a cell is partly crystallised if its cations' strongest Bragg peak is over half a perfect crystal's. Glassy ones have 0.15 to 0.4 of it, and some lie between.", "The hybrid's gaps of these glasses can miss those of real films by about 2 eV either way. Silica's is 9.9 eV against a measured 8.9 (Afanas'ev and Stesmans, 2000).", "The quick quench leaves defects in some films, such as molecules of water, or silicon with under four anions."], "this_stack": {"electron_barrier_ev": 0.278, "hole_barrier_ev": 3.483, "r2scan_gap_at_one_k_point_ev": 1.398}, "mean_of_all_stacks": {"electron_barrier_ev": 0.454, "hole_barrier_ev": 3.307, "percent_with_a_gap": 93.75}, "partly_crystallised": false, "strongest_bragg_peak_of_the_cations": 0.241, "closest_pair_across_without_hydrogen": {"atoms": "Se–O", "angstrom": 3.09}, "hydrogens_on_no_anion": 0, "oxygens_with_two_or_more_hydrogens": 2, "quench_ps": 14.7, "structure_from_learned_potential": {"lattice_angstrom": [[11.424, 0.0, 0.0], [-5.712, 9.894, 0.0], [0.0, 0.0, 26.741]], "sites_fractional": [["W", 0.1778, 0.6669, 0.0595], ["Se", 0.845, 0.3336, 0.9979], ["Se", 0.8455, 0.3346, 0.1223], ["W", 0.3451, 0.001, 0.0594], ["Se", 0.0115, 0.6669, 0.9972], ["Se", 0.0121, 0.668, 0.1218], ["W", 0.1777, 0.167, 0.0596], ["Se", 0.8464, 0.835, 0.9966], ["Se", 0.8453, 0.834, 0.121], ["W", 0.3444, 0.4996, 0.0594], ["Se", 0.0118, 0.168, 0.9974], ["Se", 0.0114, 0.1669, 0.122], ["W", 0.5124, 0.8339, 0.0591], ["Se", 0.1779, 0.5, 0.9975], ["Se", 0.1791, 0.5012, 0.1219], ["W", 0.5114, 0.333, 0.0596], ["Se", 0.1793, 0.0016, 0.9971], ["Se", 0.1782, 0.0005, 0.1216], ["W", 0.6805, 0.6671, 0.0583], ["Se", 0.3448, 0.3336, 0.9979], ["Se", 0.3444, 0.333, 0.1215], ["W", 0.8455, 0.0009, 0.0594], ["Se", 0.5116, 0.6663, 0.9969], ["Se", 0.5149, 0.6667, 0.1197], ["W", 0.6791, 0.1671, 0.0604], ["Se", 0.3449, 0.8338, 0.9973], ["Se", 0.3454, 0.8342, 0.1209], ["W", 0.8454, 0.501, 0.0598], ["Se", 0.5134, 0.1669, 0.9981], ["Se", 0.5113, 0.1667, 0.1221], ["W", 0.012, 0.8342, 0.0591], ["Se", 0.6781, 0.4982, 0.9969], ["Se", 0.678, 0.5007, 0.1214], ["W", 0.0117, 0.334, 0.06], ["Se", 0.6788, 0.0013, 0.9974], ["Se", 0.6782, 0.9991, 0.122], ["O", 0.0328, 0.9652, 0.6227], ["O", 0.2254, 0.5919, 0.6], ["O", 0.1612, 0.8677, 0.6628], ["O", 0.4174, 0.7115, 0.2129], ["O", 0.7421, 0.6985, 0.2353], ["O", 0.0648, 0.3461, 0.5518], ["O", 0.4585, 0.785, 0.4203], ["Sn", 0.3027, 0.6507, 0.7699], ["Ta", 0.174, 0.2866, 0.7834], ["O", 0.0146, 0.1747, 0.8192], ["O", 0.0467, 0.2169, 0.4557], ["O", 0.6492, 0.2924, 0.5303], ["O", 0.4597, 0.2264, 0.4531], ["O", 0.4809, 0.6301, 0.5135], ["Ta", 0.1087, 0.0961, 0.4674], ["O", 0.3641, 0.3598, 0.736], ["Ta", 0.764, 0.4698, 0.7941], ["Ta", 0.9272, 0.9935, 0.7831], ["O", 0.1673, 0.1005, 0.3957], ["O", 0.9037, 0.6397, 0.8131], ["O", 0.0965, 0.2369, 0.3295], ["Ta", 0.3527, 0.7474, 0.635], ["O", 0.2411, 0.4635, 0.4723], ["O", 0.4506, 0.5006, 0.3231], ["Ta", 0.4156, 0.3315, 0.6574], ["O", 0.988, 0.3722, 0.4018], ["O", 0.7752, 0.8951, 0.6006], ["O", 0.1913, 0.9685, 0.3215], ["O", 0.832, 0.5086, 0.589], ["Ta", 0.824, 0.9274, 0.3861], ["Ta", 0.4827, 0.4643, 0.7868], ["Ta", 0.5892, 0.1267, 0.6656], ["O", 0.2882, 0.2543, 0.4968], ["Ta", 0.4363, 0.2124, 0.5278], ["Ta", 0.395, 0.5842, 0.2632], ["Ta", 0.4557, 0.6519, 0.3766], ["O", 0.0539, 0.7723, 0.5474], ["O", 0.0436, 0.0406, 0.247], ["O", 0.0038, 0.2002, 0.6367], ["Ta", 0.9332, 0.0605, 0.5889], ["O", 0.3142, 0.3323, 0.8287], ["Ta", 0.67, 0.1283, 0.5298], ["Ta", 0.4432, 0.9071, 0.4649], ["O", 0.8678, 0.6491, 0.6743], ["O", 0.669, 0.5766, 0.7617], ["O", 0.687, 0.1071, 0.7193], ["Ta", 0.0612, 0.7122, 0.479], ["O", 0.4759, 0.9249, 0.6757], ["O", 0.5741, 0.5003, 0.6671], ["O", 0.1616, 0.6908, 0.7964], ["O", 0.8589, 0.6031, 0.4847], ["O", 0.3064, 0.8579, 0.5934], ["O", 0.7165, 0.1672, 0.2373], ["O", 0.584, 0.915, 0.5135], ["O", 0.2994, 0.2199, 0.2759], ["O", 0.4717, 0.5182, 0.4188], ["Ta", 0.803, 0.2374, 0.4117], ["O", 0.0551, 0.5464, 0.4862], ["O", 0.3891, 0.9904, 0.4056], ["O", 0.5984, 0.0877, 0.5947], ["O", 0.0712, 0.736, 0.4084], ["O", 0.9057, 0.8913, 0.7199], ["O", 0.8187, 0.113, 0.5537], ["O", 0.465, 0.4787, 0.2318], ["Ta", 0.7372, 0.2753, 0.2866], ["O", 0.1697, 0.4425, 0.771], ["Sn", 0.1281, 0.4025, 0.6234], ["O", 0.4979, 0.2137, 0.6851], ["Ta", 0.1247, 0.0927, 0.3113], ["O", 0.445, 0.8385, 0.782], ["Sn", 0.1899, 0.9317, 0.3933], ["O", 0.2648, 0.5492, 0.3708], ["Ta", 0.468, 0.3638, 0.2883], ["O", 0.4726, 0.2731, 0.3502], ["O", 0.713, 0.3397, 0.4098], ["O", 0.5849, 0.3945, 0.8237], ["O", 0.8094, 0.0827, 0.3846], ["Sn", 0.5983, 0.9107, 0.7368], ["O", 0.656, 0.1671, 0.3443], ["O", 0.4987, 0.7427, 0.6101], ["O", 0.9401, 0.9473, 0.3351], ["O", 0.6299, 0.3604, 0.2692], ["O", 0.4256, 0.2481, 0.9056], ["O", 0.7503, 0.9494, 0.787], ["Ta", 0.0832, 0.7965, 0.8087], ["O", 0.1727, 0.8725, 0.8698], ["Ta", 0.7329, 0.5164, 0.5351], ["O", 0.4611, 0.0532, 0.5139], ["O", 0.255, 0.1441, 0.6722], ["O", 0.7458, 0.2945, 0.6466], ["O", 0.1435, 0.9381, 0.4677], ["O", 0.212, 0.4854, 0.2717], ["O", 0.0171, 0.4714, 0.6611], ["Sn", 0.6223, 0.7763, 0.5555], ["Sn", 0.0979, 0.4079, 0.3363], ["Ta", 0.0545, 0.3781, 0.4858], ["O", 0.8434, 0.2651, 0.4818], ["O", 0.1448, 0.9164, 0.7555], ["O", 0.2987, 0.654, 0.6965], ["Ta", 0.1702, 0.9046, 0.5916], ["O", 0.5397, 0.4251, 0.512], ["O", 0.2744, 0.0699, 0.5603], ["O", 0.4404, 0.5962, 0.7985], ["O", 0.9228, 0.3751, 0.3039], ["Ta", 0.8597, 0.4769, 0.6589], ["O", 0.2675, 0.7943, 0.483], ["O", 0.4733, 0.7277, 0.3105], ["O", 0.7113, 0.6589, 0.5551], ["O", 0.6624, 0.7641, 0.3808], ["Ta", 0.4056, 0.4653, 0.4821], ["Ta", 0.1064, 0.9856, 0.6914], ["Sn", 0.7258, 0.6853, 0.696], ["O", 0.9161, 0.9434, 0.444], ["O", 0.6125, 0.765, 0.7031], ["O", 0.9673, 0.8939, 0.8254], ["O", 0.2921, 0.3877, 0.6376], ["O", 0.6214, 0.0947, 0.4445], ["O", 0.4613, 0.2957, 0.5932], ["O", 0.7938, 0.4332, 0.7306], ["O", 0.8126, 0.3582, 0.8294], ["Ta", 0.5292, 0.1939, 0.3979], ["O", 0.03, 0.056, 0.5332], ["O", 0.0917, 0.1258, 0.7401], ["H", 0.6621, 0.619, 0.2232], ["H", 0.816, 0.6936, 0.2203], ["H", 0.4801, 0.807, 0.2154], ["H", 0.9496, 0.9719, 0.245], ["H", 0.8531, 0.3033, 0.8238], ["H", 0.5049, 0.2808, 0.8847], ["H", 0.3695, 0.2715, 0.8858], ["H", 0.1577, 0.9388, 0.8862]]}, "structure_after_r2scan": {"lattice_angstrom": [[11.424, 0.0, 0.0], [-5.712, 9.894, 0.0], [0.0, 0.0, 26.741]], "sites_fractional": [["W", 0.1882, 0.6569, 0.0506], ["Se", 0.8549, 0.3232, 0.9884], ["Se", 0.8551, 0.3241, 0.1135], ["W", 0.3553, 0.9912, 0.0503], ["Se", 0.0216, 0.6566, 0.988], ["Se", 0.0215, 0.657, 0.1131], ["W", 0.1882, 0.1572, 0.0507], ["Se", 0.8556, 0.8243, 0.9878], ["Se", 0.8552, 0.8231, 0.1128], ["W", 0.3549, 0.4902, 0.0508], ["Se", 0.0213, 0.1572, 0.9883], ["Se", 0.0214, 0.1568, 0.1133], ["W", 0.5219, 0.8236, 0.0505], ["Se", 0.1882, 0.49, 0.9883], ["Se", 0.1886, 0.4907, 0.1134], ["W", 0.5211, 0.3233, 0.0506], ["Se", 0.1882, 0.9909, 0.9883], ["Se", 0.1884, 0.9904, 0.113], ["W", 0.6889, 0.6568, 0.0499], ["Se", 0.3547, 0.3244, 0.9884], ["Se", 0.3545, 0.3232, 0.1133], ["W", 0.8547, 0.9901, 0.0507], ["Se", 0.5213, 0.6566, 0.9879], ["Se", 0.5234, 0.6567, 0.1123], ["W", 0.6885, 0.1569, 0.0512], ["Se", 0.3549, 0.8237, 0.988], ["Se", 0.355, 0.8247, 0.1125], ["W", 0.855, 0.4902, 0.0506], ["Se", 0.5232, 0.1573, 0.9884], ["Se", 0.5213, 0.157, 0.1134], ["W", 0.0219, 0.8235, 0.0504], ["Se", 0.6882, 0.4893, 0.9878], ["Se", 0.6881, 0.4903, 0.1129], ["W", 0.0216, 0.3238, 0.051], ["Se", 0.6885, 0.9908, 0.9883], ["Se", 0.6879, 0.9895, 0.1135], ["O", 0.0333, 0.9743, 0.625], ["O", 0.2231, 0.5932, 0.6011], ["O", 0.1555, 0.869, 0.6652], ["O", 0.4043, 0.6933, 0.2109], ["O", 0.6835, 0.655, 0.2409], ["O", 0.0629, 0.3384, 0.5568], ["O", 0.4592, 0.7966, 0.4191], ["Sn", 0.2966, 0.656, 0.7708], ["Ta", 0.1689, 0.291, 0.7846], ["O", 0.0088, 0.1787, 0.82], ["O", 0.0554, 0.2241, 0.4581], ["O", 0.6552, 0.3048, 0.5329], ["O", 0.4746, 0.2454, 0.4564], ["O", 0.4984, 0.6486, 0.5084], ["Ta", 0.1114, 0.1004, 0.4713], ["O", 0.3679, 0.3648, 0.7395], ["Ta", 0.7598, 0.4782, 0.8002], ["Ta", 0.9226, 0.9976, 0.7853], ["O", 0.1694, 0.1013, 0.3992], ["O", 0.903, 0.6439, 0.82], ["O", 0.1031, 0.2399, 0.336], ["Ta", 0.3523, 0.752, 0.6351], ["O", 0.2464, 0.4694, 0.4802], ["O", 0.4536, 0.5065, 0.322], ["Ta", 0.4144, 0.3332, 0.6611], ["O", 0.0024, 0.386, 0.4114], ["O", 0.776, 0.9081, 0.6018], ["O", 0.181, 0.9597, 0.3252], ["O", 0.8294, 0.5155, 0.5948], ["Ta", 0.8226, 0.9349, 0.3899], ["Ta", 0.4761, 0.4701, 0.7928], ["Ta", 0.5893, 0.1309, 0.6656], ["O", 0.2919, 0.2575, 0.4982], ["Ta", 0.4378, 0.2198, 0.53], ["Ta", 0.3823, 0.5752, 0.2632], ["Ta", 0.4578, 0.6591, 0.3764], ["O", 0.0534, 0.7762, 0.5511], ["O", 0.0426, 0.051, 0.2513], ["O", 0.0007, 0.2063, 0.6424], ["Ta", 0.9345, 0.0742, 0.5917], ["O", 0.3059, 0.3403, 0.8316], ["Ta", 0.6747, 0.1415, 0.529], ["Ta", 0.4461, 0.9149, 0.4657], ["O", 0.867, 0.6562, 0.6784], ["O", 0.6628, 0.5801, 0.7652], ["O", 0.6877, 0.1075, 0.7186], ["Ta", 0.065, 0.7144, 0.4837], ["O", 0.4767, 0.9271, 0.6751], ["O", 0.5752, 0.5018, 0.669], ["O", 0.1588, 0.6967, 0.7989], ["O", 0.862, 0.606, 0.4891], ["O", 0.3033, 0.8628, 0.5959], ["O", 0.7243, 0.1632, 0.2433], ["O", 0.5909, 0.9272, 0.5134], ["O", 0.301, 0.2095, 0.2819], ["O", 0.4692, 0.5187, 0.4182], ["Ta", 0.8103, 0.2514, 0.4099], ["O", 0.0603, 0.5499, 0.4944], ["O", 0.3854, 0.999, 0.4102], ["O", 0.599, 0.0981, 0.595], ["O", 0.074, 0.7331, 0.4127], ["O", 0.9029, 0.8964, 0.7216], ["O", 0.8204, 0.126, 0.556], ["O", 0.4242, 0.4481, 0.2319], ["Ta", 0.7241, 0.2626, 0.292], ["O", 0.1661, 0.4464, 0.7697], ["Sn", 0.1273, 0.4078, 0.6278], ["O", 0.4974, 0.2164, 0.6869], ["Ta", 0.1247, 0.0932, 0.3149], ["O", 0.4404, 0.8446, 0.7814], ["Sn", 0.1843, 0.9293, 0.3969], ["O", 0.2666, 0.5522, 0.3771], ["Ta", 0.4664, 0.3642, 0.2877], ["O", 0.4705, 0.2849, 0.3543], ["O", 0.7166, 0.3476, 0.4041], ["O", 0.5819, 0.4097, 0.8314], ["O", 0.8103, 0.092, 0.3858], ["Sn", 0.5948, 0.9123, 0.737], ["O", 0.6244, 0.1465, 0.3448], ["O", 0.4958, 0.7458, 0.6076], ["O", 0.9383, 0.9504, 0.34], ["O", 0.6242, 0.3525, 0.2708], ["O", 0.3744, 0.1726, 0.8909], ["O", 0.744, 0.9492, 0.7877], ["Ta", 0.0826, 0.8051, 0.814], ["O", 0.1745, 0.8833, 0.8731], ["Ta", 0.7354, 0.5243, 0.5398], ["O", 0.465, 0.0634, 0.515], ["O", 0.254, 0.1458, 0.6756], ["O", 0.7484, 0.3017, 0.6512], ["O", 0.1355, 0.934, 0.4707], ["O", 0.1996, 0.4867, 0.2785], ["O", 0.0186, 0.4795, 0.6656], ["Sn", 0.6278, 0.7881, 0.5553], ["Sn", 0.1, 0.4078, 0.3443], ["Ta", 0.0579, 0.3811, 0.4905], ["O", 0.8473, 0.2733, 0.4819], ["O", 0.139, 0.9176, 0.7587], ["O", 0.2993, 0.6593, 0.6972], ["Ta", 0.1673, 0.912, 0.5944], ["O", 0.5408, 0.4352, 0.5173], ["O", 0.2733, 0.0729, 0.5601], ["O", 0.4342, 0.6046, 0.8003], ["O", 0.8972, 0.3436, 0.3271], ["Ta", 0.8596, 0.483, 0.665], ["O", 0.2724, 0.8007, 0.4863], ["O", 0.4627, 0.7236, 0.3106], ["O", 0.7158, 0.6701, 0.5585], ["O", 0.662, 0.7709, 0.3838], ["Ta", 0.4136, 0.4756, 0.4826], ["Ta", 0.1023, 0.9873, 0.6945], ["Sn", 0.7204, 0.6857, 0.6994], ["O", 0.9157, 0.9526, 0.4477], ["O", 0.6091, 0.768, 0.7019], ["O", 0.9606, 0.8962, 0.8271], ["O", 0.2901, 0.3895, 0.6416], ["O", 0.6279, 0.1101, 0.4464], ["O", 0.4581, 0.2965, 0.5963], ["O", 0.7927, 0.4429, 0.7361], ["O", 0.7981, 0.359, 0.8348], ["Ta", 0.5275, 0.2016, 0.3988], ["O", 0.0303, 0.0638, 0.5365], ["O", 0.0894, 0.1286, 0.7425], ["H", 0.661, 0.6239, 0.2068], ["H", 0.7809, 0.708, 0.2407], ["H", 0.4615, 0.7888, 0.2054], ["H", 0.9526, 0.0292, 0.2422], ["H", 0.8261, 0.2931, 0.8307], ["H", 0.4674, 0.2337, 0.8817], ["H", 0.3337, 0.2256, 0.881], ["H", 0.2288, 0.9785, 0.8844]]}, "definitions": "The barrier for holes is the channel's valence edge less the insulator's, and that for electrons is the insulator's conduction edge less the channel's. By our own rule, the glass's valence edge passes over one filled level for every 20 anions, which in oxides usually puts it 0.2 to 0.7 eV under the highest, and with nitrogen can put it further. Its conduction edge passes over up to as many empty levels that are spread over fewer than ten atoms.", "run_times": ["r²SCAN and HSE06 on the channel in our DFT code, 2 runs (3 to 12 atoms): 24 to 45 s each on 16 vCPUs (AMD EPYC, Intel Xeon).", "melt, quench and vibrations of the glass with PET-MAD, 6 runs (102 atoms): 1,442 to 3,278 s each on 4 vCPUs (AMD EPYC, Intel Xeon).", "r²SCAN relaxation of the glass in our DFT code, 6 runs (102 atoms): 139 to 567 s each on 16 vCPUs (AMD EPYC).", "levels of the glass in our DFT code, once with HSE06 and twice with dielectric-dependent PBE0, 6 runs (102 atoms): 255 to 603 s each on 16 vCPUs (AMD EPYC).", "melt and quench of the film with PET-MAD, 16 runs (131 atoms): 1,231 to 3,398 s each on 4 vCPUs (AMD EPYC, Intel Xeon).", "relaxation of the sheet on the film with PET-MAD and D3, 16 runs (167 atoms): 422 to 732 s each on 4 vCPUs (AMD EPYC).", "r²SCAN+rVV10 relaxation of the stack in our DFT code, 16 runs (167 atoms): 86 to 180 s each on 16 vCPUs (AMD EPYC, Intel Xeon)."]}